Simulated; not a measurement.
{"formula": "Sc3CoRh2", "space_group": "P4/mmm", "property": "Bader charges", "method": {"name": "r²SCAN, with Bader's analysis of the density", "program": "our DFT code", "known_error": "In our tests on over 100 crystals, our DFT code's and VASP's mean charges of an element differed by 0.01 e in the median, and by about 0.3 e at most, in perchlorates, where our DFT code's match a calculation with all the electrons."}, "notes": ["Sites are numbered by element in the order of the structure's list, and are given only where an element's atoms differ by 0.05 e or more.", "A Bader charge is not an oxidation state: in a salt it's usually smaller, and in an alloy it also counts how the atoms share the space.", "Our own script averages the atoms' charges, and gives any maximum of the density on a bond between two like atoms of a non-metal or metalloid to those atoms.", "Electrons between the atoms, as in an electride, count as an atom's unless the density has a maximum there.", "The remaining notes are on the crystal's structure and ground state.", "r²SCAN can give a metal moments that are too large, or that the real one lacks, and can choose the wrong order."], "values": {"mean_charges_e": {"Sc": 1.52, "Co": -1.38, "Rh": -1.59}, "charges_of_unlike_sites_e": {"Sc1": 1.57, "Sc2": 1.5}, "mean_basin_volumes_Å3": {"Sc": 10.3, "Co": 20.2, "Rh": 23.1}}, "structure": {"cell": {"a": 3.184, "c": 9.593}, "sites": [["Sc", "1a", 0, 0, 0], ["Sc", "2g", 0, 0, 0.339], ["Co", "1d", 0.5, 0.5, 0.5], ["Rh", "2h", 0.5, 0.5, 0.168]], "relaxed_in": "r²SCAN", "starting_structure": "a calculated one from the Alexandria database"}, "ground_state": {"method": "r²SCAN", "program": "our DFT code", "energy_above_hull_meV_per_atom": 0, "magnetic_order": "ferromagnetic"}, "run_times": {"this_property": ["Our DFT code, r²SCAN single point with Bader charges (6 atoms, 968 k-points, spin-polarised): 42 s on 4 vCPUs (AMD EPYC)."]}}